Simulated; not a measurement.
{"formula": "C3H7NO4", "space_group": "Pna2_1", "property": "spin–orbit splittings at the band edges", "method": {"name": "r²SCAN with spin–orbit coupling", "program": "dft", "known_error": "In our tests on 11 semiconductors with no atom heavier than tellurium, r²SCAN's split-off energies were typically 5% under the measured ones (in Carrier and Wei, arXiv:cond-mat/0403409), while its gaps are usually too narrow, and its spin splittings have had only one test against measurement (Sakano et al., arXiv:1205.3005)."}, "notes": ["The bands, and so the gap, were made self-consistent with spin–orbit coupling, with no atom moved.", "Coordinates of k are in the reciprocal axes of the conventional cell.", "The remaining notes are on the crystal's structure and ground state.", "In a crystal of molecules, the gap in r²SCAN+rVV10 was typically 35 to 45% narrower than by G₀W₀ in our tests."], "structure": {"cell": {"a": 10.227, "b": 6.191, "c": 8.189}, "sites": [["C", "4a", 0.0488, 0.1208, 0], ["C", "4a", 0.1857, 0.1407, 0.0694], ["C", "4a", 0.2386, 0.9263, 0.1319], ["H", "4a", 0.0176, 0.9488, 0.59], ["H", "4a", 0.0455, 0.3787, 0.8594], ["H", "4a", 0.0538, 0.0125, 0.895], ["H", "4a", 0.0783, 0.5089, 0.5965], ["H", "4a", 0.1797, 0.8702, 0.2348], ["H", "4a", 0.2299, 0.8086, 0.0329], ["H", "4a", 0.2468, 0.7111, 0.4812], ["O", "4a", -0.0028, 0.325, 0.955], ["O", "4a", 0.1051, 0.2624, 0.3202], ["O", "4a", 0.1305, 0.4454, 0.6854], ["O", "4a", 0.2407, 0.9492, 0.7076], ["N", "4a", 0.183, 0.2972, 0.21]], "relaxed_in": "r²SCAN+rVV10", "starting_structure": "a measured one from the Crystallography Open Database"}, "values": {"r²SCAN_gap_without_the_coupling_eV": 3.49, "r²SCAN_gap_with_the_coupling_eV": 3.49, "valence_top_at": "near k = (0.33, 0, 0)", "conduction_bottom_at": "Γ", "valence_spin_splitting_meV": 2, "conduction_spin_splitting_meV": 0, "conduction_spin_splitting_coefficient_α_eV_Å": "under 0.05"}, "ground_state": {"method": "r²SCAN+rVV10", "program": "dft", "energy_above_hull_meV_per_atom": 410, "magnetic_order": "none"}, "notes_on_the_results": {"notes": ["Without the coupling, neither edge is a threefold level that lies clear of the other bands, so no split-off energy is given.", "Spins at the valence edge: the band's two branches lie 1.7 meV apart. The edge lies 0.102 Å⁻¹ from the zone-boundary point k = (0.5, 0, 0), where time reversal makes them meet, and 3.8 meV higher than the band there. That is more than the splitting, so the edge has been moved by something else, and no linear coefficient describes it.", "Spins at the conduction edge: the band's two branches lie within 1 meV of each other. Near Γ they have no splitting that is linear in k, or one with a coefficient under 0.05 eV Å.", "The remaining notes are on the crystal's structure and ground state.", "Its volume ends 7% smaller than in the measured structure from which it began. The calculation leaves out thermal and zero-point expansion."]}, "run_times": {"this_property": ["r²SCAN single point (60 atoms, 24 k-points): 23 s on 4 vCPUs (AMD EPYC).", "r²SCAN single point (60 atoms, 72 k-points): 23 s on 16 vCPUs (AMD EPYC).", "r²SCAN single point with band energies, 3 runs (60 atoms, 24 k-points): from 9 s (bands at 7 k-points) to 20 s (bands at 20 k-points) on 16 vCPUs (AMD EPYC), summing to 47 s.", "r²SCAN+SOC single point with band energies (60 atoms, 24 k-points, with a search for the band edges over many further k-points): 1.9 min on 16 vCPUs (AMD EPYC).", "Together these used 51 vCPU-minutes."]}}